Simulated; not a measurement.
{"formula": "SbI3", "space_group": "R-3", "property": "point defect", "of": {"defect": "interstitial Li"}, "method": {"name": "HSE06 supercell at one k-point, with the atoms held where r²SCAN+rVV10 left them after a search in PBEsol, and corrected for its size", "program": "VASP 6.6.1, with our DFT code for the band gap and the permittivities, and pydefect 0.10.1 for the correction"}, "notes": ["Charges from +1 to −1 were calculated, in a supercell of 48 atoms whose images lie 13.3 Å apart. There, at one mean-value k-point, away from Γ, VASP relaxed ten defect structures with PBEsol, and then, with r²SCAN+rVV10, the best at each charge that the defect held. A relaxation stops, often at its first step in the second functional, once it is predicted to gain under 4 meV more in the first or 8 meV in the second, and that gain is counted. One that runs out of steps may have up to 50 meV left. The size correction (after Kumagai and Oba) uses a static permittivity of 7 to 22 by axis.", "A charge more negative than 0 would be unusual for this defect, and isn't counted.", "Only the nearest neighbours are listed, so longer bonds may be left out.", "The remaining notes are on the crystal's structure and ground state.", "The gap of a halide in r²SCAN+rVV10 is typically 25 to 35% too narrow, by our tests.", "With spin–orbit coupling a gap in r²SCAN+rVV10 is usually too narrow, so it needn't be nearer the real one than the gap without."], "caution": "Some of these results are doubtful; see the notes after them.", "values": {"host_band_gap_eV": 2.61, "stable_charges": [1, 0], "further_charges_may_be_stable": true, "transition_levels": [{"charges": "+1/0", "above_valence_band_eV": 2.22, "below_conduction_band_eV": 0.39}]}, "structure": {"cell": {"a": 7.424, "c": 20.703}, "sites": [["Sb", "6c", 0, 0, 0.1683], ["I", "18f", 0.0058, 0.3366, 0.919]], "relaxed_in": "r²SCAN+rVV10", "starting_structure": "a measured one from the Crystallography Open Database"}, "ground_state": {"method": "r²SCAN+rVV10", "program": "our DFT code", "energy_above_hull_meV_per_atom": 0, "magnetic_order": "none"}, "notes_on_the_results": {"notes": ["VASP then ran HSE06 on three of the defect's structures and on the perfect cell, with the atoms held. Those are the states that were stable in r²SCAN or might become so, and the hybrid hasn't tested any other charge. The valence-band top is the perfect cell's highest level, moved by r²SCAN's step from its k-point to the true top, and the gap of 2.6 eV is HSE06's by our DFT code. These values leave out spin–orbit coupling, which narrows the ground state's gap by 0.41 eV.", "As the Fermi level rises through the gap, the defect's charge seems to go from +1 to 0, then −1. (+1/0) lies 2.22 eV above the valence-band top and 0.39 eV below the conduction-band bottom. (0/−1) isn't settled, and came out 2.59 eV above the valence-band top and 0.02 eV below the conduction-band bottom.", "Counting from the valence-band top, the study from r²SCAN+rVV10's energies, in the same gap, has (+1/0) at 2.00 eV. That study's energy at a charge of 0 isn't plain r²SCAN's, whose self-interaction tends to spread a carrier. The trapped electron's energy is taken from its orbital, as calculated in the same structure without that carrier.", "At a charge of +1, it has 6 I at 2.98 to 3.02 Å. At a charge of 0, with one unpaired electron and 58% of the atoms' spin on one Sb, it has 6 I at 2.96 to 3.06 Å. At a charge of −1, it has 6 I at 2.75 to 3.17 Å.", "With self-interaction taken out, the study in r²SCAN traps an electron 0.62 eV from the conduction-band bottom, at a charge of 0. Methods can differ by half an eV or more on such a carrier, even on one structure.", "At a charge of −1 the defect has more electrons than its kind usually holds. The extra electrons may be trapped on the host's atoms beside it, and no run shows whether they would be lower if trapped far away.", "No starting structure put a second electron into the first one's distortion, so a state with two may lie lower than any here, which would deepen its level or add one.", "HSE06 often makes so wide a gap too narrow, by a few tenths of an eV or, in the widest, by over 2 eV, so levels may lie further from one edge or both than is given, and one just inside the true gap may be missed."], "on_the_method": {"known_error": "This sort of defect wasn't checked systematically, but donors' levels deeper than 0.1 eV were 0.3 eV from measured ones on average, and anion vacancies' 0.5 eV."}}, "run_times": {"this_property": ["Our DFT code, r²SCAN single point, 2 runs (8 atoms): 9 s (3×3×3 k-mesh) and 13 s (5×5×5 k-mesh) on 4 vCPUs (AMD EPYC).", "Our DFT code, r²SCAN single point with band energies, 3 runs (8 atoms, 3×3×3 k-mesh): from 11 s (bands at 15 k-points) to 17 s (bands at 51 k-points) on 4 vCPUs (AMD EPYC), summing to 43 s.", "Our DFT code, HSE06 single point with band energies (8 atoms, 3×3×3 k-mesh, bands at 6 k-points): 50 s on 16 vCPUs (AMD EPYC).", "Our DFT code, r²SCAN single point with band energies (8 atoms, 4×4×4 k-mesh, bands at 4 k-points): 12 s on 4 vCPUs (AMD EPYC).", "Our DFT code, r²SCAN DFPT Γ-point phonons, permittivity and Born charges with their ground state (8 atoms, 4×4×4 k-mesh, further k-points of its own for the field's response): 23 s on 16 vCPUs (AMD EPYC).", "pydefect, finite-size charge corrections, 20 runs: 2 s each on 4 vCPUs, summing to 40 s.", "Its runs, timed or not, include those on the perfect crystal, and the semilocal search for the defect's structures."]}}